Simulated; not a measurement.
{"formula": "Zr6SnBi", "space_group": "Pm-3", "property": "Bader charges", "method": {"name": "r²SCAN, with Bader's analysis of the density", "program": "our DFT code", "known_error": "In our tests on over 100 crystals, our DFT code's and VASP's mean charges of an element differed by 0.01 e in the median, and by about 0.3 e at most, in perchlorates, where our DFT code's match a calculation with all the electrons."}, "notes": ["A Bader charge is not an oxidation state: in a salt it's usually smaller, and in an alloy it also counts how the atoms share the space.", "Our own script averages the atoms' charges, and gives any maximum of the density on a bond between two like atoms of a non-metal or metalloid to those atoms.", "Electrons between the atoms, as in an electride, count as an atom's unless the density has a maximum there.", "The values leave out spin–orbit coupling."], "caution": "The crystal's structure or ground state is in some doubt; see the notes after the results.", "values": {"mean_charges_e": {"Zr": 0.54, "Sn": -1.69, "Bi": -1.55}, "mean_basin_volumes_Å3": {"Zr": 19.9, "Sn": 30.6, "Bi": 31.5}}, "structure": {"cell": {"a": 5.664}, "sites": [["Zr", "6f", 0.2469, 0, 0.5], ["Sn", "1a", 0, 0, 0], ["Bi", "1b", 0.5, 0.5, 0.5]], "relaxed_in": "r²SCAN", "starting_structure": "a calculated one from the Alexandria database"}, "ground_state": {"method": "r²SCAN", "program": "our DFT code", "energy_above_hull_meV_per_atom": 41, "magnetic_order": "ferromagnetic", "kind_of_order_is_decided_in_this_method": false}, "notes_on_the_results": {"notes": ["The remaining notes are on the crystal's structure and ground state.", "The magnetic order is undecided, since the lowest states are too close to rank with confidence. DFT often gives a metal weak moments that the real one lacks, so this one's may not be real."]}, "run_times": {"this_property": ["Our DFT code, r²SCAN single point with Bader charges (8 atoms, 432 k-points, spin-polarised): 95 s on 4 vCPUs (Intel Xeon)."]}}